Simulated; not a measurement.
{"formula": "Mg3P2", "space_group": "P-3m1", "property": "band gap under pressure", "method": {"name": "r²SCAN, from cells of slightly less and more volume with the shape and atoms relaxed, at 0 K", "program": "dft", "known_error": "In our tests of r²SCAN on nine mostly stiff crystals without moments, the gap's dE/d ln V was on average 1.0 eV from the measured one and its dE/dP 7 meV per GPa, though a soft crystal's error per GPa can be many times that."}, "notes": ["The remaining notes are on the crystal's structure and ground state.", "The gap in r²SCAN is typically 20 to 30% too narrow, by our tests."], "caution": "The crystal's structure or ground state is in some doubt; see the notes after the results.", "structure": {"cell": {"a": 4.143, "c": 6.539}, "sites": [["Mg", "1a", 0, 0, 0], ["Mg", "2d", "1/3", "2/3", 0.3554], ["P", "2d", "1/3", "2/3", 0.7645]], "relaxed_in": "r²SCAN", "starting_structure": "a calculated one from the Open Quantum Materials Database"}, "values": {"gap_slope_with_pressure_meV_per_GPa": -19.9, "gap_slope_with_log_volume_eV": 1.29, "least_direct_gap_slope_with_log_volume_eV": -5.35, "hydrostatic_bulk_modulus_GPa": 65.1}, "ground_state": {"method": "r²SCAN", "program": "dft", "energy_above_hull_meV_per_atom": 38, "band_gap_eV": 1.64, "magnetic_order": "none"}, "notes_on_the_results": {"notes": ["With 2% less and more volume (steps of 0.02 in ln V), and the shape and atoms relaxed, the pressure changes by +1.35 and −1.25 GPa, which is a bulk modulus of 65.1 GPa. Each 1% of volume changes a by 0.29% and c by 0.42%.", "The r²SCAN gap changes by −28 meV when squeezed and by +24 meV when stretched, so dE/d ln V is 1.29 eV and dE/dP is −19.9 meV per GPa.", "The least direct gap changes by +107 meV when squeezed and by −107 meV when stretched, so its dE/d ln V is −5.35 eV and its dE/dP is 82.1 meV per GPa.", "The remaining notes are on the crystal's structure and ground state.", "The crystal lies 38 meV per atom above another structure of this formula, a measured one (COD 1011360) in space group Ia-3."]}, "run_times": {"this_property": ["r²SCAN relaxation in a fixed cell, 5 runs (5 atoms, 450 k-points): from 6 s (1 step) to 11 s (2 steps) on 4 vCPUs (Intel Xeon), summing to 45 s.", "r²SCAN single point with band energies, 3 runs (5 atoms, 144 k-points, bands at 47 k-points): 6 s each on 4 vCPUs (Intel Xeon), summing to 18 s.", "Together these used 4.2 vCPU-minutes."]}}